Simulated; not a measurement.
{"material": "amorphous SiO₂/largely crystalline HfO₂ with an oxide layer of 75% Sm and 25% Zr", "family": "dipole layers between amorphous silica and largely crystalline hafnia", "design": {"dopant": "Zr", "codopant": "Sm", "share": 75}, "added_cations_1e14_per_cm2": {"Sm": 5.44, "Zr": 1.81}, "method": "Learned potentials made this structure. NEP89 quenched the two films, and PET-MAD relaxed them, and then, with every mass set to 25 u, melted the middle of the stack at 5000 K, held it at 3200 K for 4.5 ps, cooled it to 1400 K in 9 ps and then to 100 K, and relaxed it. r²SCAN in our DFT code at 500 eV (PAW, Γ point, dipole correction) then relaxed it for up to 12 steps, towards 0.12 eV/Å. Atoms tagged 0 stayed where the potentials put them, and those tagged 2 moved as one body. The undoped stacks' and crystalline oxides' values were calculated beforehand in our DFT code, with the same PAW files. A threshold shift is the vacuum step of a blank, which is the same stack with a layer of HfO₂, less this stack's. The learned potential is poor for open 4f shells, so it melted Y in place of Sm, and only the DFT relaxation tells the two apart. There Sm is trivalent, with its 4f electrons held in the core, so their levels are left out of the gap.", "check_against_measurements": "This method missed its check: for six elements, differences between mean shifts were 0.32 V off, where 0.25 was allowed and predicting no change gives 0.44. That supports a large change's direction, and not its size. The other quantities are unchecked. No measured shift was compared for Sm. No measured shift was compared for Zr.", "limits": "There is no silicon channel, gate metal or fixed charge, and the layer was put at the interface by hand. The potentials have no explicit long-range electrostatics. PET-MAD's energies favour large dipoles more than r²SCAN's do, so it probably exaggerates differences between layers. The slab's free faces can set its gap. The melt's height is fixed by an assumed volume for each oxide, which the added thickness mostly repeats.", "note": "This is one small glass. Its step scatters from glass to glass by 0.6 to 1.2 V, depending on the layer, so only the mean of many is a prediction. A state's shares are as our DFT code divides it among the atoms, and another division would give other shares.", "caution": "Some of these results are doubtful; see the notes after them.", "zero_of_the_shifts": "The blank only adds HfO₂ to HfO₂, which should shift nothing, yet its vacuum step lies 0.26 ± 0.05 V from that of the stack with no layer, for an unknown cause. So the zero of these shifts is unsure by about that much, and those from the blank were mostly more negative than the measured ones.", "threshold_shift_of_all_cells_V": {"mean": -0.406, "standard_error": 0.067, "cells": 128, "mean_from_the_stack_with_no_layer": -0.142}, "r2SCAN": {"vacuum_step_hafnia_less_silica_eV": -2.03, "slab_gap_eV": 3.992, "highest_filled_state_shares": {"O": 0.95, "Si": 0.02, "Hf": 0.01, "Sm": 0.02, "Zr": 0.0}, "lowest_empty_state_shares": {"O": 0.41, "Si": 0.0, "Hf": 0.58, "Sm": 0.01, "Zr": 0.0}, "threshold_shift_V": 1.263, "largest_force_left_eV_per_angstrom": 0.087, "dopants": {"Sm": {"effective_coordination_number": 5.74, "oxygen_bond_angstrom": 2.345, "share_of_its_oxygens_on_Si": 0.36, "share_of_its_oxygens_on_Hf": 0.56}, "Zr": {"effective_coordination_number": 5.09, "oxygen_bond_angstrom": 2.052, "share_of_its_oxygens_on_Si": 0.4, "share_of_its_oxygens_on_Hf": 0.3}}, "Si_O_Si_bridges": 43, "oxygens_on_one_Si": 10, "O_O_bonds": 0}, "structure_from_the_learned_potentials": {"cell_angstrom": [10.5, 10.5, 29.0], "elements": "O Si Si O O Si Si O O Si O O O O O O Si Si O O O O O Si O O O O O Si O O Si Si Si O O O O O Si O Si O O Si O Si O O O O O O Si Si Si O Si O Si O O O O O Si Si Si O O O O O Hf O O O O O Hf O Hf O Hf O O O O Hf O O O O O Hf O Hf Hf O Hf O O Hf Hf O O O O Hf O O Hf O O Hf Hf O Hf Hf O Hf Hf O O O Hf O O O O Hf O Hf O O Hf Hf O O O O O O O O O Sm Zr Sm O Sm O O Zr O O O O O O O Sm Sm Sm", "tags": "100010010110110111110011000011111010011100101100100110011100101100100111222212212121221211222221122221211212112212211212111111212112211222111111111111111111111111111", "positions_angstrom": [[10.129, 3.621, 12.796], [0.858, 0.258, 6.394], [0.683, 7.931, 6.046], [0.767, 7.976, 7.676], [4.044, 2.06, 12.918], [5.648, 7.048, 6.301], [1.409, 3.101, 6.459], [8.824, 2.865, 10.52], [6.904, 7.275, 5.248], [10.383, 4.022, 14.323], [0.035, 9.406, 11.991], [8.52, 2.298, 7.922], [0.138, 1.095, 13.291], [5.079, 0.27, 11.273], [2.857, 6.079, 7.766], [1.479, 9.753, 14.368], [2.621, 7.695, 10.763], [3.703, 1.151, 11.589], [8.897, 7.78, 10.905], [2.03, 8.947, 9.914], [10.346, 3.455, 6.201], [1.143, 9.414, 5.512], [0.802, 10.12, 18.473], [9.309, 9.312, 10.922], [4.306, 6.373, 5.645], [8.108, 4.556, 6.7], [7.948, 8.412, 7.333], [8.141, 2.042, 5.448], [7.936, 10.193, 11.214], [7.758, 2.664, 9.316], [9.531, 5.303, 11.015], [1.694, 6.4, 10.276], [6.334, 6.042, 12.54], [8.178, 8.204, 5.712], [6.516, 0.103, 10.469], [1.36, 10.481, 7.917], [1.685, 6.778, 5.518], [0.891, 3.362, 10.514], [6.317, 9.462, 9.326], [9.872, 5.54, 14.624], [8.206, 0.493, 6.002], [6.148, 6.028, 7.449], [9.985, 3.776, 11.207], [6.993, 0.261, 7.097], [4.203, 6.764, 17.806], [1.026, 10.339, 12.879], [1.627, 2.932, 8.046], [8.802, 3.104, 6.525], [9.99, 9.61, 9.472], [5.395, 8.51, 7.03], [6.852, 3.969, 8.951], [6.726, 1.535, 9.777], [3.954, 7.018, 10.021], [9.749, 0.4, 6.516], [2.838, 5.842, 6.172], [2.182, 3.063, 9.593], [8.42, 6.329, 10.475], [6.909, 6.161, 11.024], [6.639, 9.308, 7.765], [1.596, 1.596, 5.826], [3.823, 7.713, 13.622], [2.412, 4.269, 5.886], [2.799, 8.009, 12.332], [3.07, 1.854, 10.262], [9.667, 7.594, 5.523], [8.064, 9.692, 5.007], [2.976, 5.866, 9.353], [0.899, 9.18, 8.767], [7.376, 5.182, 8.017], [8.379, 6.111, 8.866], [5.834, 4.51, 12.685], [3.228, 4.308, 9.633], [4.569, 6.497, 22.181], [4.239, 8.247, 23.992], [3.09, 9.997, 23.566], [7.048, 4.747, 23.946], [0.625, 8.266, 20.365], [9.492, 8.25, 23.989], [7.09, 10.0, 21.987], [9.309, 0.125, 17.146], [0.426, 1.247, 22.46], [9.772, 6.568, 18.916], [5.683, 4.746, 22.468], [5.977, 8.161, 20.417], [3.093, 2.997, 23.564], [1.795, 4.752, 23.942], [1.425, 4.258, 14.804], [7.096, 6.491, 21.985], [3.989, 4.08, 15.749], [7.002, 9.992, 19.872], [4.566, 2.997, 22.173], [4.565, 10.0, 22.182], [9.818, 6.501, 22.176], [1.794, 1.247, 23.932], [9.491, 4.752, 23.993], [2.11, 9.76, 19.95], [3.159, 8.024, 19.891], [8.346, 6.498, 23.569], [5.681, 1.249, 22.471], [9.489, 1.243, 23.988], [8.345, 2.998, 23.574], [6.385, 7.137, 16.13], [1.841, 3.001, 21.98], [2.074, 3.061, 19.828], [1.515, 6.559, 19.506], [7.096, 2.998, 21.988], [3.213, 0.949, 19.702], [9.817, 3.001, 22.184], [0.739, 1.376, 20.396], [9.941, 1.195, 18.791], [9.811, 9.997, 22.171], [7.05, 8.247, 23.938], [2.22, 3.503, 16.551], [1.841, 9.994, 21.979], [1.845, 6.497, 21.98], [7.13, 3.041, 19.82], [9.805, 4.519, 18.37], [4.235, 1.252, 23.992], [7.923, 6.672, 19.984], [3.093, 6.496, 23.567], [5.716, 4.639, 20.399], [4.655, 1.301, 18.327], [4.664, 6.498, 19.75], [0.73, 2.778, 18.236], [0.652, 4.63, 20.191], [4.393, 9.022, 14.457], [0.432, 4.751, 22.465], [8.435, 8.657, 19.338], [1.798, 8.249, 23.936], [8.677, 2.775, 18.276], [9.662, 2.878, 15.282], [8.344, 9.997, 23.568], [7.047, 1.252, 23.947], [10.013, 8.533, 17.953], [5.93, 10.074, 18.222], [4.238, 4.743, 23.987], [0.43, 8.251, 22.461], [5.679, 8.248, 22.468], [1.336, 7.66, 17.744], [5.831, 1.332, 20.253], [8.412, 4.668, 19.972], [8.432, 4.984, 16.966], [6.085, 2.894, 18.015], [1.974, 1.724, 15.771], [5.058, 6.982, 12.886], [7.535, 6.49, 13.52], [3.368, 3.006, 18.221], [0.109, 0.778, 15.38], [5.136, 3.424, 14.167], [1.115, 6.593, 15.69], [3.029, 6.902, 14.763], [7.63, 2.771, 16.233], [5.917, 1.852, 15.059], [3.95, 0.174, 16.818], [8.1, 6.372, 15.404], [6.532, 6.318, 18.736], [3.065, 5.212, 19.799], [8.346, 1.039, 19.99], [9.554, 7.754, 16.164], [6.65, 4.444, 15.257], [2.519, 0.205, 12.238], [1.12, 5.113, 17.407], [4.892, 8.578, 16.73], [3.522, 0.494, 14.691], [5.554, 5.204, 17.014]]}, "structure_after_r2SCAN": {"cell_angstrom": [10.5, 10.5, 29.0], "elements": "O Si Si O O Si Si O O Si O O O O O O Si Si O O O O O Si O O O O O Si O O Si Si Si O O O O O Si O Si O O Si O Si O O O O O O Si Si Si O Si O Si O O O O O Si Si Si O O O O O Hf O O O O O Hf O Hf O Hf O O O O Hf O O O O O Hf O Hf Hf O Hf O O Hf Hf O O O O Hf O O Hf O O Hf Hf O Hf Hf O Hf Hf O O O Hf O O O O Hf O Hf O O Hf Hf O O O O O O O O O Sm Zr Sm O Sm O O Zr O O O O O O O Sm Sm Sm", "tags": "100010010110110111110011000011111010011100101100100110011100101100100111222212212121221211222221122221211212112212211212111111212112211222111111111111111111111111111", "positions_angstrom": [[10.08, 3.419, 12.752], [0.858, 0.258, 6.394], [0.683, 7.931, 6.046], [0.767, 7.976, 7.676], [3.962, 2.07, 12.717], [5.648, 7.048, 6.301], [1.409, 3.101, 6.459], [8.821, 2.823, 10.484], [6.904, 7.275, 5.248], [10.349, 3.805, 14.278], [0.017, 9.314, 11.973], [8.52, 2.298, 7.922], [0.224, 0.936, 13.368], [5.055, 0.217, 11.225], [2.857, 6.079, 7.766], [1.515, 9.466, 14.29], [2.609, 7.62, 10.719], [3.648, 1.072, 11.47], [8.86, 7.748, 10.887], [2.02, 8.899, 9.915], [10.346, 3.455, 6.201], [1.143, 9.414, 5.512], [0.619, 9.881, 18.237], [9.291, 9.273, 10.905], [4.306, 6.373, 5.645], [8.108, 4.556, 6.7], [7.948, 8.412, 7.333], [8.141, 2.042, 5.448], [7.928, 10.171, 11.219], [7.739, 2.651, 9.3], [9.487, 5.258, 11.068], [1.689, 6.332, 10.233], [6.308, 5.804, 12.402], [8.178, 8.204, 5.712], [6.516, 0.081, 10.456], [1.36, 10.481, 7.917], [1.685, 6.778, 5.518], [0.893, 3.37, 10.506], [6.337, 9.434, 9.327], [9.729, 5.276, 14.579], [8.206, 0.493, 6.002], [6.148, 6.028, 7.449], [9.966, 3.726, 11.185], [6.993, 0.261, 7.097], [3.982, 6.243, 17.725], [1.055, 10.178, 12.87], [1.627, 2.932, 8.046], [8.802, 3.104, 6.525], [9.985, 9.599, 9.471], [5.395, 8.51, 7.03], [6.852, 3.969, 8.951], [6.715, 1.513, 9.765], [3.956, 6.966, 10.0], [9.749, 0.4, 6.516], [2.838, 5.842, 6.172], [2.166, 3.036, 9.574], [8.412, 6.291, 10.453], [6.866, 6.138, 10.918], [6.639, 9.308, 7.765], [1.596, 1.596, 5.826], [3.849, 7.506, 13.528], [2.412, 4.269, 5.886], [2.789, 7.856, 12.302], [2.992, 1.747, 10.153], [9.667, 7.594, 5.523], [8.064, 9.692, 5.007], [2.989, 5.806, 9.335], [0.899, 9.18, 8.767], [7.376, 5.182, 8.017], [8.427, 6.074, 8.847], [6.03, 4.21, 12.435], [3.25, 4.251, 9.633], [4.382, 6.182, 22.023], [4.052, 7.931, 23.834], [2.903, 9.682, 23.408], [6.861, 4.432, 23.788], [0.437, 7.99, 20.176], [9.305, 7.935, 23.831], [6.903, 9.685, 21.828], [9.034, -0.012, 17.034], [0.24, 0.932, 22.302], [9.644, 6.284, 18.778], [5.496, 4.431, 22.31], [5.74, 7.909, 20.285], [2.906, 2.681, 23.406], [1.608, 4.437, 23.784], [1.385, 4.171, 14.703], [6.909, 6.176, 21.826], [3.976, 3.921, 15.54], [6.8, 9.674, 19.721], [4.379, 2.682, 22.015], [4.378, 9.684, 22.024], [9.631, 6.185, 22.018], [1.607, 0.932, 23.774], [9.304, 4.437, 23.835], [1.907, 9.464, 19.773], [2.981, 7.72, 19.716], [8.159, 6.182, 23.411], [5.494, 0.934, 22.313], [9.302, 0.928, 23.83], [8.158, 2.683, 23.416], [6.237, 6.769, 16.044], [1.654, 2.686, 21.822], [1.946, 2.805, 19.666], [1.385, 6.236, 19.314], [6.91, 2.682, 21.83], [3.013, 0.648, 19.529], [9.63, 2.686, 22.026], [0.573, 1.009, 20.257], [9.756, 0.94, 18.701], [9.624, 9.682, 22.013], [6.863, 7.932, 23.78], [2.259, 3.379, 16.402], [1.654, 9.679, 21.821], [1.658, 6.181, 21.822], [6.998, 2.694, 19.69], [9.675, 4.24, 18.224], [4.048, 0.936, 23.834], [7.826, 6.365, 19.882], [2.906, 6.181, 23.409], [5.541, 4.303, 20.207], [4.49, 0.965, 18.197], [4.504, 6.177, 19.64], [0.611, 2.477, 18.087], [0.46, 4.319, 20.048], [4.576, 8.801, 14.2], [0.245, 4.436, 22.307], [8.274, 8.375, 19.241], [1.611, 7.934, 23.778], [8.554, 2.517, 18.203], [9.741, 2.662, 15.295], [8.158, 9.681, 23.41], [6.86, 0.936, 23.789], [9.836, 8.262, 17.875], [5.744, 9.76, 18.087], [4.051, 4.428, 23.829], [0.244, 7.936, 22.303], [5.492, 7.933, 22.31], [1.196, 7.463, 17.61], [5.633, 1.012, 20.121], [8.246, 4.377, 19.838], [8.22, 4.723, 16.918], [6.004, 2.455, 17.858], [2.135, 1.634, 15.61], [4.885, 6.481, 12.829], [7.424, 6.344, 13.43], [3.308, 2.775, 18.098], [0.277, 0.497, 15.508], [5.15, 3.308, 13.953], [1.014, 6.464, 15.545], [3.098, 6.89, 14.828], [7.6, 2.26, 16.059], [5.744, 1.588, 14.801], [3.773, -0.142, 16.693], [7.971, 6.111, 15.308], [6.39, 6.13, 18.68], [2.874, 4.86, 19.755], [8.139, 0.766, 19.878], [9.379, 7.539, 16.081], [6.685, 4.105, 15.078], [2.529, 0.08, 12.177], [1.043, 4.903, 17.365], [4.578, 8.138, 16.544], [3.734, 0.359, 14.492], [5.588, 4.755, 17.016]]}, "notes_on_the_results": {"known_limit": "Where our DFT code holds a lanthanide's 4f shell in the core, it uses pslibrary's PAW files with an added f projector. That projector was set by agreement with VASP, so a repeat in VASP isn't wholly independent. "}, "run_times": ["melt and quench of 2 cells with the learned potential PET-MAD, 64 runs (165 atoms): 2,221 to 6,675 s each on 4 vCPUs (AMD EPYC, Intel Xeon).", "r²SCAN relaxation in our DFT code, 128 runs (165 atoms): 161 to 1,222 s each on 16 vCPUs (AMD EPYC, Intel Xeon).", "HSE06 single point in our DFT code, 4 runs (165 atoms): 526 to 1,057 s each on 16 vCPUs (AMD EPYC, Intel Xeon)."]}